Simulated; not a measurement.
{"formula": "PbCuScSe2S", "space_group": "Cmcm", "property": "refractive index and optical absorption", "method": {"name": "r²SCAN by independent particles, moved to HSE06's gap, without excitons, local fields, phonons or spin–orbit coupling", "program": "dft", "known_error": "In our tests on 54 crystals with direct gaps over 1.2 eV, it missed the refractive index measured below the gap by 3% on average, while Abbe numbers were about a quarter too high, and absorption near the edge was often only half the measured."}, "notes": ["If p, d or f levels of Pb form a band edge, spin–orbit coupling mixes them, which can brighten a weak or forbidden transition, though not one that parity forbids, and can shrink the spread between polarisations.", "The onsets share the error of HSE06's gap. In our tests on 56 compounds of Tl, Pb or Bi, HSE06 without spin–orbit coupling missed the measured gap by 0.5 eV on average, and was usually too wide.", "Coordinates of k are in the reciprocal axes of the conventional cell.", "The remaining notes are on the crystal's structure and ground state.", "r²SCAN puts Cu's and Ag's filled d levels too high, so such a compound's gap is typically 0.6 to 1.1 eV too narrow, and can close.", "With spin–orbit coupling a gap in r²SCAN is usually too narrow, so it needn't be nearer the real one than the gap without."], "caution": "Some of these results are doubtful; see the notes after them.", "structure": {"cell": {"a": 3.913, "b": 13.36, "c": 9.846}, "sites": [["Pb", "4c", 0, 0.2586, 0.25], ["Cu", "4c", 0, 0.5258, 0.25], ["Sc", "4a", 0, 0, 0], ["Se", "8f", 0, 0.3627, 0.5555], ["S", "4c", 0, 0.932, 0.25]], "relaxed_in": "r²SCAN", "starting_structure": "a calculated one from the Open Quantum Materials Database"}, "values": {"refractive_index_at_long_wavelengths": 3.17, "electronic_permittivity": 10.1, "refractive_index_at_589_nm": 3.68, "refractive_index_at_589_nm_by_polarisation": {"along a": 3.7, "along b": 3.59, "along c": 3.75}, "birefringence_at_long_wavelengths": 0.09, "birefringence_at_589_nm": 0.157, "abbe_number": null, "onset_of_direct_absorption_at_1_per_μm_eV": 2.29, "onset_above_band_gap_eV": 0.24, "onset_of_direct_absorption_at_10_per_μm_eV": 2.76, "direct_absorption_at_589_nm_per_μm": 0, "efficiency_of_an_ideal_solar_cell_0.5_μm_thick_by_direct_absorption_percent": 14.7}, "ground_state": {"method": "r²SCAN", "program": "dft", "energy_above_hull_meV_per_atom": 15, "magnetic_order": "none"}, "notes_on_the_results": {"notes": ["Every transition is moved up by 0.74 eV, which makes the least direct gap 2.19 eV, as in HSE06. The band gap in HSE06 is 2.05 eV, and without phonons nothing is absorbed between the two.", "The transition across r²SCAN's least direct gap, at the zone-boundary point k = (0, 1, 0), is weak: its Kane energy 2|p|²/m is 0.30 eV, as a mean over polarisations (0.91 along a, 0.00 along b and 0.00 along c). The first transition at that point whose mean Kane energy is 1 eV or more lies 0.68 eV higher.", "Some polarisation reaches 1 per μm at 2.21 eV, and at 2.53 eV all of them do, a spread of 0.32 eV. By axis, it is first reached at 2.21 eV along a, 2.53 eV along b and 2.45 eV along c.", "Up to 9 eV, the mean ε₂, smoothed by 0.1 eV, has peaks of 19 at 3.7 eV and 12 at 5.3 eV.", "The mean index rises by 0.6307 from 656 to 486 nm, for an Abbe number of 4.3, which doesn't count, since the crystal absorbs at or near those wavelengths.", "Sunlight (AM1.5G) offers 13.6 mA/cm² above the band gap of 2.05 eV, of which a film 500 nm thick on a mirror, with no reflection at its front, absorbs 9.2 by direct transitions. With only the radiative loss of a perfect absorber with that gap, a film's efficiency would be 14.7%.", "Spin–orbit coupling, which is left out, narrows the least direct gap by 0.14 eV, and may move the onsets by as much. The absorption at 589 nm could then be much stronger. A solar cell's efficiency could be far from this one."]}, "run_times": {"this_property": ["HSE06 single point with band energies (12 atoms, 81 k-points, bands at 9 k-points): 43 s on 16 vCPUs (Intel Xeon).", "r²SCAN single point with independent-particle optics (12 atoms, 80 k-points, 40-point k-mesh for the optics, 141 bands, k·p interpolation between the k-points): 69 s on 4 vCPUs (Intel Xeon).", "r²SCAN single point with independent-particle optics (12 atoms, 80 k-points, 1 k-point for the optics, 28 empty bands): 25 s on 4 vCPUs (Intel Xeon).", "Together these used 18 vCPU-minutes."]}}